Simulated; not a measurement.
{"formula": "Mg2Au8Ga", "space_group": "Immm", "property": "orbital make-up of the electronic states", "method": {"name": "r²SCAN, with Löwdin's projections of the states", "program": "our DFT code", "known_error": "In our tests on 61 crystals, our DFT code and VASP agreed within 0.05 eV on a centre and 1 point on a share nine times in ten, but another choice of orbitals often changes a share by 10 to 60% of itself, and typically moves a centre by 0.1 eV, or by 0.3 for an early metal's d and 0.7 for a metal's p."}, "notes": ["Our DFT code projects the states on free atoms' orbitals, made orthogonal by Löwdin's method, and our own script averages over energy, so counts and shares are approximate.", "A shell's centre is the mean energy of the middle 80% of its filled states, over all its element's atoms, and its marks are the means around their 10% and 90% points. Its count includes its share of the bonds, so a formally empty shell has one too.", "Energies are from the Fermi level, and states are counted down to −12 eV, or −17 for Ga 4s and Ga 4p. A shell may have gaps between its marks, so its centre is a mean and needn't be a level. Weight in a distant band can pull a mark far out, and the centre too.", "Densities of states are of both spins, and are converged to about 5%, except beside narrow peaks and in dips. Those at the Fermi level are averaged over about 0.1 eV, so beside a steep edge they take in its tail.", "These states are calculated without spin–orbit coupling, which would split Au 5d."], "caution": "Some of these results are doubtful; see the notes after them.", "structure": {"cell": {"a": 4.6, "b": 6.246, "c": 13.521}, "sites": [["Mg", "4i", 0, 0, 0.1892], ["Au", "4g", 0, 0.2363, 0], ["Au", "4j", 0.5, 0, 0.3168], ["Au", "8l", 0, 0.2743, 0.3643], ["Ga", "2c", 0.5, 0.5, 0]], "relaxed_in": "r²SCAN", "starting_structure": "a calculated one from the Alexandria database"}, "values": {"filled_shells": {"Au 5d": {"electrons_per_atom": 9.7, "centre_eV": -4.71, "lower_mark_eV": -6.4, "upper_mark_eV": -3.0}, "Ga 4s": {"electrons_per_atom": 1.4, "centre_eV": -7.37, "lower_mark_eV": -9.8, "upper_mark_eV": -1.6}, "Ga 4p": {"electrons_per_atom": 2.7, "centre_eV": -4.19, "lower_mark_eV": -7.5, "upper_mark_eV": -0.7}}, "states_at_the_fermi_level_per_eV_per_atom": 0.26, "mean_states_per_eV_per_atom_in_ranges_from_the_fermi_level": {"−1.5 to 0 eV": 0.28, "−0.3 to 0 eV": 0.26, "0 to 0.3 eV": 0.27, "0 to 1.5 eV": 0.25}, "shares_at_the_fermi_level_percent": {"Au 5d": 18, "Ga 4p": 12, "Ga 4s": 4, "the rest": 66}, "states_at_the_fermi_level_per_eV_per_atom_of_its_element": {"Au 5d": 0.062, "Ga 4s": 0.1, "Ga 4p": 0.35}}, "ground_state": {"method": "r²SCAN", "program": "our DFT code", "energy_above_hull_meV_per_atom": 32, "magnetic_order": "none"}, "notes_on_the_results": {"notes": ["Within 1.5 eV of the Fermi level the density of states, per eV and atom and averaged over about 0.1 eV, is highest (0.34) at −1.40 eV. Within 1.5 eV of the Fermi level it is lowest (0.21) at −0.50 eV.", "The rest of the states lies in shells that aren't named, such as most elements' outer s, or in no orbital, as between the atoms. At the Fermi level it is so large that the named shells are a poor description. Most metals' empty p shells aren't projected on, so their neighbours' counts and shares take in part of that weight."]}, "run_times": {"this_property": ["Our DFT code, r²SCAN single point with density of states (11 atoms, 8×8×8 k-mesh, 15×15×15 k-mesh for the density of states): 50 s on 16 vCPUs (AMD EPYC)."]}}